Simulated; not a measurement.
{"formula": "Ti4Mo3Ga", "space_group": "Pmmm", "property": "optical response and colour of a metal", "method": {"name": "r²SCAN", "program": "dft", "known_error": "In our tests on 21 metals, its reflectance near 633 nm missed the measured one by 4 percentage points in the median, but by 19 to 28 in copper, TiN and AuAl₂, and in an earlier test by 38 in VN."}, "notes": ["The spectrum is that of independent particles, without local fields or spin–orbit coupling. The free electrons' damping isn't calculated, but taken as 0.1 eV. The transitions between bands are smeared by 0.1 eV, and their lifetimes, which would smooth peaks and dips, are left out.", "A reflectance is a flat surface's at normal incidence, and the colour is that of its mirror reflection in daylight. They and ε are means over polarisations. The film is free-standing and has that mean ε, and the sunlight is AM1.5G. The sphere is far smaller than the wavelength, and a value for a range is a mean over photon energy.", "The lowest plasmon is taken as the first energy at which ε₁ rises through zero with an ε₂ under 2, or under 5 if that zero is sharp. The strongest peak of energy loss can lie far higher. Over 8 eV ε₁ often grazes zero, so the plasmon can be many eV wide, and another zero could have counted. Its energy hasn't been tested against measurement."], "structure": {"cell": {"a": 3.223, "b": 4.512, "c": 8.645}, "sites": [["Ti", "1a", 0, 0, 0], ["Ti", "1c", 0, 0, 0.5], ["Ti", "2r", 0, 0.5, 0.2384], ["Mo", "1f", 0.5, 0.5, 0], ["Mo", "2s", 0.5, 0, 0.2572], ["Ga", "1h", 0.5, 0.5, 0.5]], "relaxed_in": "r²SCAN", "starting_structure": "a calculated one from the Alexandria database"}, "values": {"unscreened_plasma_energy_of_free_electrons_eV": 4.69, "least_unscreened_plasma_energy_over_polarisations_eV": 3.04, "polarisation_of_plasmon_and_onset": "along a", "lowest_plasmon_eV": 14.95, "interband_onset_eV": null, "reflectance_percent": {"450 nm": 54, "550 nm": 58, "633 nm": 60, "650 nm": 60}, "permittivity_at_633_nm": {"ε1": -1.1, "ε2": 29}, "interband_ε2": {"0.5 eV": 98, "0.75 eV": 71, "1 eV": 47, "1.25 eV": 32, "1.5 eV": 26, "2 eV": 28, "3 eV": 18, "5 eV": 12}, "plasmonic_quality_−ε1/ε2_at_633_nm": 0.04, "colour_CIELAB": {"L*": 81, "a*": 0, "b*": 4, "C*": 4}, "sunlight_absorbed_by_an_opaque_piece_percent": 37, "daylight_through_a_10_nm_film_percent": 17, "width_of_hyperbolic_range_eV": 0.0, "absorption_of_a_small_sphere_in_water_um2_per_um3": {"400 to 700 nm": 12, "700 to 1350 nm": 4.4}, "mean_interband_ε2_from_800_to_2500_nm": 52}, "ground_state": {"method": "r²SCAN", "program": "dft", "energy_above_hull_meV_per_atom": 58, "magnetic_order": "none"}, "notes_on_the_results": {"notes": ["The free electrons' plasma energy is 4.69 eV (6.4 along a, 3.9 along b and 3.0 along c). The plasmon is given for light polarised along a, where the crystal conducts best. That polarisation's ε₁ first rises through zero at 1.67 eV, but with an ε₂ of 20 that is too damped to count as a plasmon. The lowest zero that is sharp, or has little loss, is the plasmon at 14.95 eV.", "For light polarised along a, the ε₂ of the transitions between bands is already over 1 at 0.3 eV, the lowest energy that is looked at, so no onset is given. A clear window, in which it stays under 1 just above the plasmon, is looked for only where the plasmon lies under 5 eV.", "At 633 nm, by axis, ε is 1.4 + 26i along a, −3.8 + 29i along b and −0.95 + 33i along c. Depending on the polarisation, it reflects 57% along a, 62% along b and 62% along c, a contrast of 5 points.", "The absorption of a small sphere of it in water has no strong, clear peak between 0.5 and 5 eV, but rises to 38 μm² per μm³ by 5 eV. The sphere's plasmon needs ε₁ near −3.5 and a small ε₂.", "From 1.51 eV to 2.11 eV, ε₁ is negative for one polarisation and positive for another, and that is the widest of several such stretches. But to count as hyperbolic it has to be larger in size than ε₂ in both, and no such range is 0.05 eV wide. Within that stretch it comes nearest at 1.61 eV, where ε is −2.1 + 19i along a, 0.58 + 35i along b and 2.8 + 28i along c."]}, "run_times": {"this_property": ["r²SCAN single point with independent-particle optics (8 atoms, 504 k-points, 252-point k-mesh for the optics, 128 bands, k·p interpolation between the k-points): 96 s on 4 vCPUs (AMD EPYC)."]}}